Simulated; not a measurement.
{"formula": "ZrTi2Rh2In3", "space_group": "Amm2", "property": "orbital make-up of the electronic states", "method": {"name": "r²SCAN, with Löwdin's projections of the states", "program": "our DFT code", "known_error": "In our tests on 61 crystals, our DFT code and VASP agreed within 0.05 eV on a centre and 1 point on a share nine times in ten, but another choice of orbitals often changes a share by 10 to 60% of itself, and typically moves a centre by 0.1 eV, or by 0.3 for an early metal's d and 0.7 for a metal's p."}, "notes": ["Our DFT code projects the states on free atoms' orbitals, made orthogonal by Löwdin's method, and our own script averages over energy, so counts and shares are approximate.", "A shell's centre is the mean energy of the middle 80% of its filled states, over all its element's atoms, and its marks are the means around their 10% and 90% points. Its count includes its share of the bonds, so a formally empty shell has one too.", "Energies are from the Fermi level, and states are counted down to −12 eV, or −17 for Zr 4d, Ti 3d, In 5s and In 5p. A shell may have gaps between its marks, so its centre is a mean and needn't be a level. Weight in a distant band can pull a mark far out, and the centre too.", "Densities of states are of both spins, and are converged to about 5%, except beside narrow peaks and in dips. Those at the Fermi level are averaged over about 0.1 eV, so beside a steep edge they take in its tail.", "The rest of the states lies in shells that aren't named, such as most elements' outer s, or in no orbital, as between the atoms. Most metals' empty p shells aren't projected on, so their neighbours' counts and shares take in part of that weight.", "These states are calculated without spin–orbit coupling, which would split In 5p."], "values": {"filled_shells": {"Zr 4d": {"electrons_per_atom": 3.0, "centre_eV": -2.56, "lower_mark_eV": -5.2, "upper_mark_eV": -0.5}, "Ti 3d": {"electrons_per_atom": 2.8, "centre_eV": -2.0, "lower_mark_eV": -4.4, "upper_mark_eV": -0.4}, "Rh 4d": {"electrons_per_atom": 8.3, "centre_eV": -3.15, "lower_mark_eV": -4.3, "upper_mark_eV": -1.7}, "In 5s": {"electrons_per_atom": 1.1, "centre_eV": -6.22, "lower_mark_eV": -8.8, "upper_mark_eV": -2.2}, "In 5p": {"electrons_per_atom": 2.3, "centre_eV": -3.13, "lower_mark_eV": -6.9, "upper_mark_eV": -0.7}}, "states_at_the_fermi_level_per_eV_per_atom": 0.37, "mean_states_per_eV_per_atom_in_ranges_from_the_fermi_level": {"−1.5 to 0 eV": 0.6, "−0.3 to 0 eV": 0.38, "0 to 0.3 eV": 0.58, "0 to 1.5 eV": 1.07}, "shares_at_the_fermi_level_percent": {"Ti 3d": 41, "Rh 4d": 21, "In 5p": 16, "Zr 4d": 14, "In 5s": 2, "the rest": 6}, "states_at_the_fermi_level_per_eV_per_atom_of_its_element": {"Zr 4d": 0.41, "Ti 3d": 0.61, "Rh 4d": 0.31, "In 5s": 0.022, "In 5p": 0.16}}, "structure": {"cell": {"a": 3.162, "b": 12.727, "c": 7.336}, "sites": [["Zr", "2a", 0, 0, 0], ["Ti", "4d", 0, 0.2101, 0.3669], ["Rh", "4e", 0.5, 0.1709, 0.0815], ["In", "2b", 0.5, 0, 0.3501], ["In", "4e", 0.5, 0.12, 0.6947]], "relaxed_in": "r²SCAN", "starting_structure": "a calculated one from the Open Quantum Materials Database"}, "ground_state": {"method": "r²SCAN", "program": "our DFT code", "energy_above_hull_meV_per_atom": 22, "magnetic_order": "none"}, "notes_on_the_results": {"notes": ["Within 1.5 eV of the Fermi level the density of states, per eV and atom and averaged over about 0.1 eV, is highest (1.87) at +1.15 eV. Within 1.5 eV of the Fermi level it is lowest (0.36) at −0.10 eV."]}, "run_times": {"this_property": ["Our DFT code, r²SCAN single point with density of states (8 atoms, 396 k-points, 2,541-point k-mesh for the density of states): 38 s on 16 vCPUs (AMD EPYC)."]}}